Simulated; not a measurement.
{"formula": "Y6CTe5", "space_group": "C2/m", "property": "Bader charges", "method": {"name": "r²SCAN+rVV10, with Bader's analysis of the density", "program": "our DFT code", "known_error": "In our tests on over 100 crystals, our DFT code's and VASP's mean charges of an element differed by 0.01 e in the median, and by about 0.3 e at most, in perchlorates, where our DFT code's match a calculation with all the electrons."}, "notes": ["Sites are numbered by element in the order of the structure's list, and are given only where an element's atoms differ by 0.05 e or more.", "A Bader charge is not an oxidation state: in a salt it's usually smaller, and in an alloy it also counts how the atoms share the space.", "Our own script averages the atoms' charges, and gives any maximum of the density on a bond between two like atoms of a non-metal or metalloid to those atoms.", "Electrons between the atoms, as in an electride, count as an atom's unless the density has a maximum there.", "The values leave out spin–orbit coupling."], "structure": {"cell": {"a": 7.402, "b": 12.738, "c": 7.282, "beta": 109.48}, "sites": [["Y", "4i", 0.2045, 0, 0.7757], ["Y", "8j", 0.2097, 0.1406, 0.2115], ["C", "2a", 0, 0, 0], ["Te", "2d", 0, 0.5, 0.5], ["Te", "4g", 0, 0.336, 0], ["Te", "4h", 0, 0.18, 0.5]], "relaxed_in": "r²SCAN+rVV10", "starting_structure": "a calculated one from the Alexandria database"}, "values": {"mean_charges_e": {"Y": 1.65, "C": -2.57, "Te": -1.47}, "charges_of_unlike_sites_e": {"Te1": -1.43, "Te2": -1.51, "Te3": -1.45}, "mean_basin_volumes_Å3": {"Y": 16.8, "C": 23.6, "Te": 39.8}}, "ground_state": {"method": "r²SCAN+rVV10", "program": "our DFT code", "energy_above_hull_meV_per_atom": 0, "magnetic_order": "none"}, "run_times": {"this_property": ["Our DFT code, r²SCAN+rVV10 single point with Bader charges (12 atoms, 288 k-points): 27 s on 16 vCPUs (AMD EPYC)."]}}